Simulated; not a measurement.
{"subject": "A step of wet etching: the Ga–N bond of Ga(OH)₂(H₂O)–NHGa(OH)₂(H₂O), attacked in water by H₂O₂, keeping its O–O bond, with 3 further water molecules", "context": "The cluster is a free molecule that stands for one site of GaN, with no lattice to hold it. A metal starts with at most four neighbours here, fewer than it has in many solids, and so may react far more easily than its film. Its levels include its uptake of water, which is taken to be fast, so they aren't like for like with a nonmetal's. It can take up only the case's own few waters, which it shares with any second metal, so it may still have too few. The etchant is met in peroxide baths. Clusters and etchants are crossed systematically, so this needn't be a workable etch, and one step's rate isn't a film's etch rate.", "cluster_smiles": "[OH][Ga]([OH])(<-[OH2])[NH:2][Ga:1]([OH])([OH])<-[OH2]", "etchant_smiles": "[OH:3]O", "numbered_atoms": "1 is the centre, 2 leaves it, and 3 or an atom like it attacks. Protons on N, O, S and halogens are free to move, so the names are of the starting forms.", "total_charge": 0, "method": {"search": "A learned potential (OrbMol-v2), with a correction for the solvent that we fitted to DFT, searched at random for the complexes, intermediates and saddles, with protons passing directly or by way of the other molecules. It kept only paths on which the named etchant breaks the named bond, though a water may bind the centre too, and which leave the cluster's other bonds whole. So an attack by another of the molecules, on another bond or on a capping group may be faster. It also left out structures with a further bridge to a metal, which can be much lower. Most of that search ran on a quicker network that we taught to copy the potential, which then refined the lowest. A second search tried more of the waters on each metal, and other ways of sharing them and their protons, at the minima and saddles of the likelier paths, and a third did so again at those that then seemed to decide the barrier. DFT converged those that seemed clearly lower, and ωB97M-V chose among them. B3LYP-D4 binds each of a metal's ligands about 10 kJ/mol more weakly than ωB97M-V. That, and its liking for H₃O⁺, were then allowed for in choosing those forms, the paths and the side wells. All structures are closed shells, so no path by way of radicals, or of the solid's own electrons and holes, was searched.", "structures_and_vibrations": "B3LYP-D4 in PySCF, in a C-PCM continuum of water with SMD's radii (but at least 2 Å for metals), then converged the lowest candidates, followed each saddle downhill to both its ends by relaxations in short steps, and gave the vibrations, by differences of its forces. Its basis is def2-SVP on H to F, and def2-TZVP on heavier atoms without the main groups' f functions, with diffuse functions on N, chalcogens and halogens. Every structure, vibration and energy here is from DFT or beyond. ", "energies": "Final energies are single points by PySCF, in the def2-TZVPD basis with density fitting, in SMD's continuum of water at 25 °C, with SMD18's radii for Br and I and at least 2 Å for each metal. Elements past Kr have def2's scalar-relativistic core potentials, and there is no other relativity, no spin–orbit coupling and no counterpoise correction. The second continuum is C-PCM, with 1.2 times the van der Waals radii (1.32 Å for H, and at least 2.4 Å for metals) and no surface tensions. The values in a vacuum are on the same structures. There most ions with two or more negative charges don't bind their last electrons, which only the basis holds in. CCSD(T) is a composite estimate of its basis limit in a vacuum, with ωB97M-V's solvation energy added: Hartree–Fock in quadruple zeta, MP2's correlation extrapolated from triple and quadruple zeta (both by PySCF), and Psi4's DLPNO-CCSD(T) less its local MP2 in triple zeta, with its normal cut-offs, but for a tight one on pairs and looser ones on triples. The bases are jun-cc-pV(n+d)Z for H, B to F and Al to Cl, cc-pwCVnZ for the d block, and aug-cc-pwCVnZ less its highest diffuse shell for the heavier p block, with core potentials from Cu on. The d block's outer cores and the heavier p block's d shells are correlated, and other cores are frozen. On 14 small reactions of ours, the local approximation was 0.014 eV (0.6% of their mean size) from canonical CCSD(T) on average, and at most 0.04 eV (3%), and bound every complex a little too weakly.", "charges_and_bond_orders": "Charges, Wiberg's bond orders (both in intrinsic atomic orbitals) and frontier levels are ωB97M-V's in SMD. Atoms are numbered by their lines in that point's own structure, and angles are in degrees.", "free_energies": "A free energy adds to each method's energy the zero-point and thermal terms of a rigid rotor and harmonic oscillator, with Grimme's free-rotor entropy for soft modes, at 1 mol/L. Each state is the lowest arrangement that was found for it, with no symmetry number or entropy of conformers, so values are for one bond. Changes of conformer and of hydrogen bonds, the moves of protons away from an intermediate's centre or within the reactants' and products' complexes, and a metal's uptake of water are all taken to be fast.", "barriers_and_rates": "The barrier is the largest rise in free energy along the path, from the separate reactants, their complex, or any intermediate that is reached before that rise's top. B3LYP-D4, with estimated thermal terms, judges which minima off the path are so reached. But where such a minimum seemed deep enough to raise the barrier, and its way in lay within about 30 kJ/mol of that top, ωB97M-V at 25 °C settles it for all methods. Every method's barrier is along the path that is lowest by ωB97M-V, which needn't be its own lowest. Rates are Eyring's, with no tunnelling or recrossing. The continuum is that of pure water at 25 °C at every temperature, which is a rough stand-in for a hot or concentrated bath, and its own entropy is counted in the energy. Bringing molecules together costs a gas's entropy here, so a barrier from the separate reactants probably grows too fast with temperature, by roughly 15 kJ/mol in 100 K, and these rates give no reliable activation energy."}, "known_errors": "These calculations missed their check against measurements, in every method. On 31 measured rates of molecules in water, ωB97M-V's barriers are 13 kJ/mol (17%) off on average, which is over a hundredfold in rate. It orders 49 of 53 clearly different pairs of molecules' rates rightly, but its differences are about as far off as the measured ones are large. Against 19 etch rates of Si, Ge and their compounds, each taken as one site's barrier, it's 27 kJ/mol (30%) off, and orders only 16 of 21 clear pairs rightly, so it doesn't predict selectivities. Its 22 activation energies are 30 kJ/mol (51%) too low on average. No molecule tested an oxidation, fluoride's attack on Si, or any bond of Si or Ge but Si–O, and nothing tested HfO₂, ZrO₂, a low-k film or any III–V compound but AlN. For metals, ωB97M-V's barriers are 15 kJ/mol (29%) too low on average for eight exchanges on dissolved Al and Ga. Against nine etch rates of metals' oxides they are 44 (54%) too low, and order only 8 of 14 clear pairs rightly. In our own tests, three new searches in place of the one, with an earlier and less thorough way of following them up, moved 102 barriers by 4 kJ/mol (6%) on average, 13 of them by over 10, and by at most 26. Converging and vibrating the structures again in a triple-zeta basis on every atom moved 21 smaller cases' barriers by 1.2 kJ/mol (1.4%) on average, and by at most 4. The forces leave out the grid's response. Adding it, on a finer grid, moved 34 structures' free energies by 0.3 kJ/mol on average (0.4% of a typical barrier), and by at most 3.", "separate_reactants": {"about": "The zero of every level is the cluster alone at 1 mol/L, and the etchant together with its waters at 1 mol/L, each in the continuum. The cluster's form has NH₂(Ga)(Ga) and OH(Ga) in place of the named form's NH(Ga)(Ga) and OH₂(Ga), since none was found that is clearly lower by ωB97M-V. Its metal has taken up no more water there, so the other levels include any that it then binds.", "cluster": {"centre": "Ga6", "centre's_charge": 1.39, "centre's_neighbours": [{"atoms": "Ga6–N5", "group": "NH₂(Ga), which leaves", "length_ang": 1.963, "bond_order": 0.54, "charge": -0.96, "hydrogen_bonds_accepted": 0}, {"atoms": "Ga6–O7", "group": "OH₂", "length_ang": 1.975, "bond_order": 0.42, "charge": -0.71, "hydrogen_bonds_accepted": 0, "angle_from_the_leaving_atom": 96}, {"atoms": "Ga6–O8", "group": "OH", "length_ang": 1.833, "bond_order": 0.71, "charge": -0.95, "hydrogen_bonds_accepted": 0, "angle_from_the_leaving_atom": 109}, {"atoms": "Ga6–O9", "group": "OH", "length_ang": 1.825, "bond_order": 0.74, "charge": -0.92, "hydrogen_bonds_accepted": 0, "angle_from_the_leaving_atom": 119}], "highest_filled_eV": -10.765, "lowest_empty_eV": 0.337}, "etchant_with_its_waters": {"molecules": "H₂O₂ + 3 H₂O", "highest_filled_eV": -10.452}}, "mechanism": "binding first: the metal takes a new group, beside its waters or in place of one, and the bond breaks afterwards", "lowest_path_found": [{"point": "the reactants' complex", "molecules": "Ga₂H₁₁NO₇ + H₂O₂ + 2 H₂O", "free_energy_at_25_C_kJ_per_mol": {"ωB97M-V": -11.7, "PBE0-D3(BJ)": -13.2, "r²SCAN-D4": -22.5, "LC-ωPBE-D3(BJ)": -8.7, "ωB97M-V in C-PCM": -19.9}, "energy_without_thermal_terms_by_ωB97M-V_kJ_per_mol": -83.0, "centre": "Ga6", "centre's_charge": 1.36, "centre's_neighbours": [{"atoms": "Ga6–N5", "group": "NH₂(Ga), which leaves", "length_ang": 1.968, "bond_order": 0.52, "charge": -0.95, "hydrogen_bonds_accepted": 0}, {"atoms": "Ga6–O7", "group": "OH", "length_ang": 1.862, "bond_order": 0.63, "charge": -0.87, "hydrogen_bonds_accepted": 1, "angle_from_the_leaving_atom": 103}, {"atoms": "Ga6–O8", "group": "OH", "length_ang": 1.848, "bond_order": 0.7, "charge": -0.94, "hydrogen_bonds_accepted": 0, "angle_from_the_leaving_atom": 114}, {"atoms": "Ga6–O9", "group": "OH", "length_ang": 1.871, "bond_order": 0.61, "charge": -0.89, "hydrogen_bonds_accepted": 1, "angle_from_the_leaving_atom": 103}]}, {"point": "saddle 1", "what": "Between the two ends of its descents, Ga6–O10 forms and H18 moves from O10 to O4.", "unstable_mode_per_cm": "559i", "that_mode_mostly_changes": ["O10–H18", "O4–H18"], "free_energy_at_25_C_kJ_per_mol": {"ωB97M-V": 30.9, "PBE0-D3(BJ)": 28.0, "r²SCAN-D4": 13.2, "LC-ωPBE-D3(BJ)": 34.9, "ωB97M-V in C-PCM": 26.9}, "energy_without_thermal_terms_by_ωB97M-V_kJ_per_mol": -30.6, "centre": "Ga6", "centre's_charge": 1.31, "centre's_neighbours": [{"atoms": "Ga6–N5", "group": "NH₂(Ga), which leaves", "length_ang": 1.994, "bond_order": 0.51, "charge": -0.95, "hydrogen_bonds_accepted": 0}, {"atoms": "Ga6–O7", "group": "OH", "length_ang": 1.905, "bond_order": 0.58, "charge": -0.91, "hydrogen_bonds_accepted": 1, "angle_from_the_leaving_atom": 99}, {"atoms": "Ga6–O8", "group": "OH", "length_ang": 1.868, "bond_order": 0.66, "charge": -0.87, "hydrogen_bonds_accepted": 1, "angle_from_the_leaving_atom": 126}, {"atoms": "Ga6–O9", "group": "OH₂", "length_ang": 2.013, "bond_order": 0.4, "charge": -0.71, "hydrogen_bonds_accepted": 0, "angle_from_the_leaving_atom": 108}, {"atoms": "Ga6–O10", "group": "O(O)", "length_ang": 2.162, "bond_order": 0.34, "charge": -0.46, "hydrogen_bonds_accepted": 1, "angle_from_the_leaving_atom": 85}], "other_changing_bonds": [{"atoms": "O4–H18", "length_ang": 1.173, "bond_order": 0.46}, {"atoms": "O10–H18", "length_ang": 1.25, "bond_order": 0.38}], "other_imaginary_modes_counted_as_real_per_cm": ["78i"]}, {"point": "intermediate 1", "what": "an intermediate with the bond whole, and a new group other than water on the metal", "molecules": "Ga₂H₁₁NO₈ + 3 H₂O", "free_energy_at_25_C_kJ_per_mol": {"ωB97M-V": -6.9, "PBE0-D3(BJ)": -4.8, "r²SCAN-D4": -17.6, "LC-ωPBE-D3(BJ)": -0.4, "ωB97M-V in C-PCM": -8.8}, "energy_without_thermal_terms_by_ωB97M-V_kJ_per_mol": -83.3, "centre": "Ga6", "centre's_charge": 1.35, "centre's_neighbours": [{"atoms": "Ga6–N5", "group": "NH₂(Ga), which leaves", "length_ang": 1.959, "bond_order": 0.54, "charge": -0.95, "hydrogen_bonds_accepted": 0}, {"atoms": "Ga6–O7", "group": "OH", "length_ang": 1.855, "bond_order": 0.66, "charge": -0.89, "hydrogen_bonds_accepted": 1, "angle_from_the_leaving_atom": 103}, {"atoms": "Ga6–O11", "group": "O(O)", "length_ang": 1.892, "bond_order": 0.56, "charge": -0.54, "hydrogen_bonds_accepted": 1, "angle_from_the_leaving_atom": 114}, {"atoms": "Ga6–O12", "group": "OH", "length_ang": 1.853, "bond_order": 0.66, "charge": -0.89, "hydrogen_bonds_accepted": 1, "angle_from_the_leaving_atom": 105}]}, {"point": "saddle 2", "what": "Between the two ends of its descents, Ga6–N5 breaks.", "unstable_mode_per_cm": "124i", "that_mode_mostly_changes": ["N5–Ga6"], "free_energy_at_25_C_kJ_per_mol": {"ωB97M-V": 64.3, "PBE0-D3(BJ)": 62.7, "r²SCAN-D4": 52.6, "LC-ωPBE-D3(BJ)": 72.9, "ωB97M-V in C-PCM": 55.5}, "energy_without_thermal_terms_by_ωB97M-V_kJ_per_mol": -4.7, "centre": "Ga6", "centre's_charge": 1.34, "centre's_neighbours": [{"atoms": "Ga6–N5", "group": "NH₂(Ga), which leaves", "length_ang": 2.99, "bond_order": 0.11, "charge": -0.99, "hydrogen_bonds_accepted": 1}, {"atoms": "Ga6–O7", "group": "OH₂", "length_ang": 1.944, "bond_order": 0.45, "charge": -0.72, "hydrogen_bonds_accepted": 0, "angle_from_the_leaving_atom": 86}, {"atoms": "Ga6–O8", "group": "OH", "length_ang": 1.861, "bond_order": 0.62, "charge": -0.86, "hydrogen_bonds_accepted": 1, "angle_from_the_leaving_atom": 76}, {"atoms": "Ga6–O9", "group": "OH", "length_ang": 1.826, "bond_order": 0.73, "charge": -0.93, "hydrogen_bonds_accepted": 0, "angle_from_the_leaving_atom": 72}, {"atoms": "Ga6–O11", "group": "O(O)", "length_ang": 1.905, "bond_order": 0.55, "charge": -0.53, "hydrogen_bonds_accepted": 1, "angle_from_the_leaving_atom": 173}]}, {"point": "the products' complex", "molecules": "GaH₉NO₄⁺ + GaH₄O₅⁻ + 2 H₂O", "free_energy_at_25_C_kJ_per_mol": {"ωB97M-V": -15.3, "PBE0-D3(BJ)": -11.0, "r²SCAN-D4": -28.3, "LC-ωPBE-D3(BJ)": -7.8, "ωB97M-V in C-PCM": -20.5}, "energy_without_thermal_terms_by_ωB97M-V_kJ_per_mol": -90.1, "centre": "Ga6", "centre's_charge": 1.35, "centre's_neighbours": [{"atoms": "Ga6–N5", "group": "NH₃(Ga), which leaves", "length_ang": 3.733, "bond_order": 0, "charge": -0.78, "hydrogen_bonds_accepted": 0}, {"atoms": "Ga6–O7", "group": "OH", "length_ang": 1.866, "bond_order": 0.6, "charge": -0.87, "hydrogen_bonds_accepted": 2}, {"atoms": "Ga6–O8", "group": "OH", "length_ang": 1.862, "bond_order": 0.61, "charge": -0.88, "hydrogen_bonds_accepted": 1}, {"atoms": "Ga6–O9", "group": "OH", "length_ang": 1.846, "bond_order": 0.7, "charge": -0.93, "hydrogen_bonds_accepted": 0}, {"atoms": "Ga6–O11", "group": "O(O)", "length_ang": 1.903, "bond_order": 0.53, "charge": -0.55, "hydrogen_bonds_accepted": 1}]}], "barrier": {"at_25_C_kJ_per_mol": {"ωB97M-V": 76.0, "PBE0-D3(BJ)": 76.0, "r²SCAN-D4": 75.1, "LC-ωPBE-D3(BJ)": 81.7, "ωB97M-V in C-PCM": 75.5}, "range_over_the_methods_kJ_per_mol": 6.6, "that_range_as_percent_of_ωB97M-V's_barrier": 9, "by_ωB97M-V_it_runs": "from the reactants' complex to saddle 2", "its_parts_by_ωB97M-V_kJ_per_mol": {"energy_in_a_vacuum": 43.6, "the_continuum": 34.7, "zero_point_energy": -4.4, "thermal_enthalpy": -1.7, "minus_T_times_entropy": 3.8}, "the_same_rise_by_the_structures'_B3LYP-D4_kJ_per_mol": 75.5}, "rates": [{"celsius": 25, "barrier_by_ωB97M-V_kJ_per_mol": 76.0, "log10_of_the_rate_per_second_with_1_mol_per_L_of_etchant": {"ωB97M-V": -0.5, "PBE0-D3(BJ)": -0.5, "r²SCAN-D4": -0.4, "LC-ωPBE-D3(BJ)": -1.5, "ωB97M-V in C-PCM": -0.4}}, {"celsius": 80, "barrier_by_ωB97M-V_kJ_per_mol": 76.6, "log10_of_the_rate_per_second_with_1_mol_per_L_of_etchant": {"ωB97M-V": 1.5, "PBE0-D3(BJ)": 1.5, "r²SCAN-D4": 1.7, "LC-ωPBE-D3(BJ)": 0.3, "ωB97M-V in C-PCM": 1.6}}], "other_minima": [{"point": "intermediate 2", "what": "an intermediate with the bond whole, and a new group other than water on the metal", "molecules": "Ga₂H₉NO₇ + 4 H₂O", "free_energy_at_25_C_kJ_per_mol": {"ωB97M-V": 16.3, "PBE0-D3(BJ)": 6.5, "r²SCAN-D4": 2.4, "LC-ωPBE-D3(BJ)": 13.8, "ωB97M-V in C-PCM": 20.1}, "energy_without_thermal_terms_by_ωB97M-V_kJ_per_mol": -44.1, "centre": "Ga6", "centre's_charge": 1.39, "centre's_neighbours": [{"atoms": "Ga6–N5", "group": "NH₂(Ga), which leaves", "length_ang": 1.94, "bond_order": 0.58, "charge": -0.95, "hydrogen_bonds_accepted": 0}, {"atoms": "Ga6–O7", "group": "OH", "length_ang": 1.834, "bond_order": 0.69, "charge": -0.88, "hydrogen_bonds_accepted": 1, "angle_from_the_leaving_atom": 109}, {"atoms": "Ga6–O9", "group": "OH", "length_ang": 1.834, "bond_order": 0.69, "charge": -0.87, "hydrogen_bonds_accepted": 1, "angle_from_the_leaving_atom": 110}, {"atoms": "Ga6–O11", "group": "OH(O)", "length_ang": 1.972, "bond_order": 0.42, "charge": -0.4, "hydrogen_bonds_accepted": 0, "angle_from_the_leaving_atom": 109}]}], "net_reaction": {"about": "That bond's reaction with the neutral reagent, between separate molecules in the continuum with no explicit water, each at 1 mol/L but for water, which is pure. The form of [OH][Ga]([OH])(<-[OH2])[NH][Ga]([OH])([OH])<-[OH2] that is used has NH₂(Ga)(Ga) and OH(Ga) in place of the named form's NH(Ga)(Ga) and OH₂(Ga), since none was found that is clearly lower by ωB97M-V. The form of [NH2][Ga]([OH])([OH])<-[OH2] that is used has NH₃(Ga) and OH(Ga) in place of the named form's NH₂(Ga) and OH₂(Ga), since none was found that is clearly lower by ωB97M-V. Against eight measured equilibria, ωB97M-V's net reactions are 28 kJ/mol (109%) too favourable for the four in which HF replaces a borate's OH, and 6 (47%) off on average for the rest.", "smiles": "OO + [OH][Ga]([OH])(<-[OH2])[NH][Ga]([OH])([OH])<-[OH2] >> O[O][Ga]([OH])([OH])<-[OH2] + [NH2][Ga]([OH])([OH])<-[OH2]", "free_energy_at_25_C_kJ_per_mol": {"ωB97M-V": -2.1, "PBE0-D3(BJ)": 5.5, "r²SCAN-D4": 0.4, "LC-ωPBE-D3(BJ)": 2.0, "CCSD(T)": -5.9, "ωB97M-V in C-PCM": 6.5}, "energy_without_thermal_terms_by_ωB97M-V_kJ_per_mol": 17.2}, "other_saddles_or_held_points": {"about": "These are the structures' own B3LYP-D4 energies, with no thermal terms, above the reactants' complex. None is on the paths above.", "list": [{"between": ["the reactants' complex", "intermediate 2"], "is_a_saddle": false, "energy_kJ_per_mol": 30.5, "changing_bonds_ang": ["Ga–O 3.48"]}, {"between": ["the products' complex", "intermediate 2"], "is_a_saddle": true, "energy_kJ_per_mol": 102.8, "changing_bonds_ang": ["N–Ga 2.97", "O–H 1.46", "O–H 1.05"]}]}, "starts_in_the_search": 10541, "series": ["M(OH)₂(H₂O)–NHM(OH)₂(H₂O), in which what changes is the element M", "Ga(OH)₂(H₂O)–NHGa(OH)₂(H₂O) with each etchant"], "structures_ang": {"the separate cluster": ["O -0.517 -1.581 -1.218", "Ga 0.485 -1.435 0.378", "O -0.716 -1.233 1.777", "O 1.844 -2.663 0.526", "N 1.234 0.393 0.251", "Ga -0.198 1.701 -0.057", "O -0.881 0.864 -1.710", "O -1.450 1.530 1.270", "O 0.253 3.384 -0.599", "H -0.039 -2.058 -1.913", "H -1.351 -1.961 1.838", "H 1.505 -3.556 0.693", "H -1.798 1.090 -1.943", "H 1.934 0.441 -0.496", "H -0.809 -0.175 -1.631", "H -1.407 0.604 1.590", "H 0.181 4.025 0.124", "H 1.729 0.631 1.117"], "the reactants' complex": ["O 0.198 0.980 -2.627", "Ga 0.520 -0.030 -1.102", "O 2.081 -1.015 -0.840", "O 1.458 1.542 -0.171", "N -0.916 -0.091 0.258", "Ga -0.955 -1.668 1.433", "O 0.346 -1.265 2.704", "O -2.616 -2.036 2.153", "O -0.506 -3.078 0.287", "O 2.330 0.272 2.044", "O 3.258 -0.676 1.471", "O -0.339 -1.804 -1.976", "O -0.294 3.501 0.234", "O -1.604 2.885 -2.059", "H -0.101 0.427 -3.364", "H 1.978 -1.945 -1.086", "H 0.851 2.317 0.017", "H 1.795 1.217 0.706", "H -0.870 0.756 0.833", "H 0.566 -2.005 3.288", "H -2.804 -1.477 2.922", "H -1.815 -0.042 -0.232", "H -1.073 -3.853 0.407", "H 1.561 -0.320 2.342", "H 2.847 -0.853 0.564", "H -0.474 -2.439 -1.200", "H -1.215 -1.663 -2.369", "H -0.838 3.365 -0.586", "H 0.066 4.398 0.161", "H -2.454 2.451 -1.894", "H -0.980 2.150 -2.318"], "saddle 1": ["O 1.639 0.842 1.399", "Ga 1.514 1.491 -0.349", "O 2.666 2.822 -0.842", "O 1.708 0.037 -1.563", "N -0.419 1.757 -0.575", "Ga -1.523 0.259 0.142", "O -2.250 1.146 1.663", "O -3.082 -0.415 -0.636", "O -0.378 -0.838 1.383", "O -0.488 -0.942 -1.328", "O -0.234 -2.281 -0.825", "O 3.628 -1.693 -0.768", "O -0.162 2.359 2.931", "O -2.781 -3.029 -1.049", "H 2.540 0.629 1.687", "H 2.748 3.500 -0.154", "H 2.417 -0.608 -1.304", "H 0.670 -0.504 -1.505", "H -0.721 2.619 -0.112", "H -2.923 1.789 1.394", "H -3.851 -0.156 -0.107", "H -0.128 -1.626 0.840", "H 0.473 -0.314 1.530", "H 3.297 -2.207 -0.015", "H -1.133 -2.705 -0.946", "H -3.013 -2.064 -0.924", "H 3.861 -2.359 -1.434", "H 0.570 1.886 2.482", "H -0.968 1.964 2.508", "H -3.067 -3.250 -1.948", "H -0.609 1.891 -1.574"], "intermediate 1": ["O 1.119 0.510 2.024", "Ga 0.719 -1.078 1.122", "O 0.957 -2.732 1.908", "O -1.272 -1.034 1.714", "N 0.191 -1.001 -0.778", "Ga -0.491 0.700 -1.471", "O 0.736 1.139 -2.791", "O 2.753 -1.025 0.412", "O 3.134 0.589 -1.666", "O 0.780 2.435 0.247", "O -0.568 2.077 -0.175", "O -2.253 0.357 -1.931", "O -1.941 1.528 2.053", "O -3.036 -1.613 -0.236", "H 0.468 0.713 2.713", "H 1.851 -3.065 1.746", "H -1.570 -0.102 1.920", "H 3.371 -0.755 1.109", "H 0.978 -1.293 -1.365", "H 0.653 2.059 -3.085", "H 2.918 -0.402 -0.359", "H -0.537 -1.707 -0.926", "H 2.282 0.818 -2.130", "H 0.964 1.745 0.957", "H -3.954 -1.506 0.055", "H -2.789 1.161 -2.005", "H 3.690 0.170 -2.340", "H -2.880 1.719 1.906", "H -1.478 1.801 1.213", "H -2.867 -0.863 -0.868", "H -1.926 -1.343 1.026"], "saddle 2": ["O 0.285 -4.321 -1.436", "Ga 0.027 -2.728 -0.554", "O 1.501 -1.510 -1.056", "O -1.370 -1.681 -1.275", "N -0.006 -2.619 1.322", "Ga 0.023 0.346 1.700", "O -1.240 0.420 0.224", "O 1.721 -0.055 1.053", "O -0.726 -0.406 3.187", "O -1.098 2.773 2.311", "O 0.220 2.201 2.086", "O 0.186 -0.100 -2.935", "O -0.483 2.232 -1.544", "O 1.320 3.470 0.002", "H 0.198 -4.217 -2.395", "H 1.192 -0.922 -1.804", "H -2.216 -2.145 -1.361", "H -1.374 -0.424 -0.335", "H -0.753 -3.199 1.713", "H 1.671 -0.891 -0.258", "H 2.220 0.760 0.887", "H 0.864 -2.948 1.747", "H -0.720 -1.361 3.010", "H -1.112 2.883 3.278", "H 1.246 4.430 0.109", "H -0.564 -0.630 -2.586", "H 0.030 0.791 -2.550", "H -1.153 2.846 -1.880", "H -1.010 1.145 -0.435", "H 0.188 2.786 -1.057", "H 0.932 3.076 0.831"], "the products' complex": ["O -0.448 -3.562 0.176", "Ga -0.119 -1.797 -0.258", "O 1.250 -1.303 -1.425", "O 1.095 -1.342 1.312", "N -1.559 -0.579 0.437", "Ga 0.999 2.140 0.432", "O -0.393 1.776 1.619", "O 2.316 0.912 0.908", "O 1.677 3.855 0.504", "O 1.452 1.243 -2.085", "O 0.321 1.724 -1.297", "O -0.154 -0.217 3.423", "O -1.665 0.512 -2.661", "O -1.328 -2.050 -2.025", "H 0.029 -3.811 0.981", "H 1.110 -1.731 -2.282", "H 1.648 -0.513 1.113", "H 0.626 -1.098 2.156", "H -2.253 -0.342 -0.276", "H -0.964 2.538 1.796", "H 3.025 0.870 0.249", "H 1.126 4.477 0.005", "H -2.060 -1.057 1.193", "H 1.428 0.262 -1.865", "H -0.965 0.988 -2.136", "H 0.463 0.004 4.137", "H -0.232 0.609 2.876", "H -1.198 0.311 0.832", "H -1.522 0.780 -3.581", "H -2.193 -2.463 -1.869", "H -1.513 -1.135 -2.388"], "intermediate 2": ["O 1.183 0.600 1.764", "Ga 0.436 -1.093 1.468", "O 1.393 -2.474 2.228", "O -1.318 -1.156 2.059", "N 0.501 -1.139 -0.514", "Ga -0.611 0.121 -1.483", "O -2.264 -0.632 -1.734", "O -2.819 -2.494 0.148", "O 0.332 0.816 -2.895", "O 0.165 2.371 0.158", "O -0.995 1.654 -0.304", "O 3.551 0.563 0.279", "O -2.382 1.159 1.656", "O 2.833 1.596 -2.220", "H 1.237 0.857 2.696", "H 2.329 -2.433 1.980", "H -2.186 1.758 2.394", "H -2.712 -1.807 -0.559", "H 1.479 -1.001 -0.793", "H 1.920 1.318 -2.496", "H -3.770 -2.522 0.335", "H 0.254 -2.084 -0.826", "H -0.161 1.502 -3.372", "H 0.586 1.721 0.820", "H -2.934 -0.011 -2.057", "H 2.744 0.612 0.838", "H 3.274 0.918 -0.595", "H -1.989 0.250 1.909", "H -1.626 1.480 0.573", "H 3.420 1.254 -2.910", "H -1.872 -1.706 1.455"]}, "run_times": ["search by a learned potential (OrbMol-v2) plus a model of solvation (31 atoms): 699 s on 32 vCPUs (Intel Xeon).", "convergence of saddles, with the descents to their ends, by B3LYP-D4 in C-PCM water, in PySCF, 7 runs (31 atoms): 683 to 1,842 s each on 16 vCPUs (AMD EPYC, Intel Xeon).", "relaxation of the lowest candidates by B3LYP-D4 in C-PCM water, in PySCF, 7 runs (31 atoms): 178 to 1,210 s each on 16 vCPUs (AMD EPYC, Intel Xeon).", "search by a learned potential (OrbMol-v2) plus a model of solvation, 11 runs (11 to 31 atoms): 32 to 1,358 s each on 16 vCPUs (AMD EPYC, Intel Xeon).", "vibrations by B3LYP-D4 in C-PCM water, in PySCF, 10 runs (31 atoms): 918 to 1,378 s each on 32 vCPUs (AMD EPYC, Intel Xeon).", "def2-TZVPD single points in PySCF, in four functionals in SMD water, and in ωB97M-V also in C-PCM and a vacuum, 11 runs (31 atoms): 855 to 1,340 s each on 8 vCPUs (AMD EPYC, Intel Xeon).", "relaxation of the lowest candidates by B3LYP-D4 in C-PCM water, in PySCF (18 atoms): 242 s on 8 vCPUs (Intel Xeon).", "vibrations by B3LYP-D4 in C-PCM water, in PySCF (18 atoms): 504 s on 16 vCPUs (AMD EPYC).", "relaxation of the lowest candidates by B3LYP-D4 in C-PCM water, in PySCF, 4 runs (4 to 13 atoms): 19 to 161 s each on 4 vCPUs (AMD EPYC, Intel Xeon).", "vibrations by B3LYP-D4 in C-PCM water, in PySCF, 4 runs (4 to 13 atoms): 13 to 250 s each on 4 vCPUs (AMD EPYC, Intel Xeon).", "search by a learned potential (OrbMol-v2) plus a model of solvation (4 atoms): 60 s on 4 vCPUs (AMD EPYC).", "def2-TZVPD single points in PySCF, in four functionals in SMD water, and in ωB97M-V also in C-PCM and a vacuum, 5 runs (4 to 18 atoms): 22 to 418 s each on 4 vCPUs (AMD EPYC, Intel Xeon)."]}